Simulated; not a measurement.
{"formula": "PrNiO3", "space_group": "Pnma", "property": "orbital make-up of the electronic states", "method": {"name": "r²SCAN+U (U = 2.4 eV on Ni), with Löwdin's projections of the states", "program": "our DFT code", "known_error": "In our tests on eleven compounds of Cr to Ni, VASP's U, which acts on other orbitals than our DFT code's, gave the d states 1 to 9 points more of the valence edge, in one made the lowest empty state another band's, and moved the d states' centre up by up to 0.4 eV and the anion's p down by up to 0.6 in the five where those were compared, while another choice of orbitals often changes a share by 10 to 60% of itself."}, "notes": ["Our DFT code projects the states on free atoms' orbitals, made orthogonal by Löwdin's method, and our own script averages over energy, so counts and shares are approximate.", "A shell's centre is the mean energy of the middle 80% of its filled states, over all its element's atoms, and its marks are the means around their 10% and 90% points. Its count includes its share of the bonds, so a formally empty shell has one too.", "What a shell has below the lowest energy that is counted, as in the 2s bands of N, O and F, is left out, so its count can be short.", "Energies are from the Fermi level, and states are counted down to −12 eV. A shell may have gaps between its marks, so its centre is a mean and needn't be a level. Weight in a distant band can pull a mark far out, and the centre too.", "The U lowers the filled states of the shell that it acts on and raises the empty ones, so these figures depend on its size.", "Densities of states are of both spins, and are converged to about 5%, except beside narrow peaks and in dips. Those at the Fermi level are averaged over about 0.1 eV, so beside a steep edge they take in its tail.", "The rest of the states lies in shells that aren't named, such as most elements' outer s, or in no orbital, as between the atoms. Most metals' empty p shells aren't projected on, so their neighbours' counts and shares take in part of that weight.", "The d shell of Pr is wide enough to take in part of the neighbours' states, so its weight in the filled states and at the Fermi level can be too high.", "The remaining notes are on the crystal's structure and ground state.", "Pr is calculated as trivalent, with its 4f electrons held in the core, so their moment and levels are left out. Its PAW file is pslibrary's, regenerated with an added f projector that was set by agreement with VASP.", "r²SCAN+U can choose the wrong magnetic order, or give one to a crystal that really has none."], "caution": "The crystal's structure or ground state is in some doubt; see the notes after the results.", "values": {"filled_shells": {"Pr 5d": {"electrons_per_atom": 1.2, "centre_eV": -3.31, "lower_mark_eV": -5.6, "upper_mark_eV": -1.5}, "Ni 3d": {"electrons_per_atom": 8.0, "centre_eV": -3.82, "lower_mark_eV": -5.9, "upper_mark_eV": -1.4}, "O 2p": {"electrons_per_atom": 4.9, "centre_eV": -2.97, "lower_mark_eV": -5.6, "upper_mark_eV": -1.2}}, "states_at_the_fermi_level_per_eV_per_atom": 0.12, "mean_states_per_eV_per_atom_in_ranges_from_the_fermi_level": {"−1.5 to 0 eV": 0.56, "−0.3 to 0 eV": 0.11, "0 to 0.3 eV": 0.13, "0 to 1.5 eV": 0.12}, "shares_at_the_fermi_level_percent": {"O 2p": 66, "Ni 3d": 28, "Pr 5d": 1, "the rest": 5}, "states_at_the_fermi_level_per_eV_per_atom_of_its_element": {"Pr 5d": 0.008, "Ni 3d": 0.17, "O 2p": 0.14}}, "structure": {"cell": {"a": 5.386, "b": 7.661, "c": 5.454}, "sites": [["Pr", "4c", 0.0267, 0.25, 0.494], ["Ni", "4a", 0, 0, 0], ["O", "4c", 0.4946, 0.25, 0.5675], ["O", "8d", 0.2261, 0.537, 0.727]], "relaxed_in": "r²SCAN+U (U = 2.4 eV on Ni)", "starting_structure": "a measured one from the Crystallography Open Database"}, "ground_state": {"method": "r²SCAN+U", "program": "our DFT code", "energy_above_hull_meV_per_atom": 0, "magnetic_order_without_4f_moments": "ferromagnetic"}, "notes_on_the_results": {"notes": ["Within 1.5 eV of the Fermi level the density of states, per eV and atom and averaged over about 0.1 eV, is highest (1.65) at the lower end of that range. Within 1.5 eV of the Fermi level it is lowest (0.10) at +0.75 eV.", "The remaining notes are on the crystal's structure and ground state.", "The electrons with a U may settle in several states, and this is the lowest that a search found in this cell.", "The crystal comes out as a metal with its U, which suits insulators: a U favours moments, and an order of charges or orbitals that would open a gap can be missed."]}, "run_times": {"this_property": ["Our DFT code, r²SCAN+U single point with density of states (20 atoms, 245 k-points, 1,296-point k-mesh for the density of states, spin-polarised): 1.7 min on 16 vCPUs (AMD EPYC)."]}}